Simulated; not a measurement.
{"formula": "Sr3Cu2RuO9", "space_group": "P-3m1", "property": "plasma frequency and Fermi velocity", "method": {"name": "r²SCAN+U (U = 3 eV on Cu)", "program": "The DFT code and BoltzTraP2 26.3.1", "known_error": "In our tests on 28 metals, its plasma frequencies missed the measured ones by 13% in the median and were mostly too high, most of all in the magnets Fe and FeSn, at 1.7 and 2.6 times the measured."}, "notes": ["BoltzTraP2 interpolated the bands from 204 irreducible k-points. The sums over the Fermi surface are at 300 K, without spin–orbit coupling. The plasma frequency is Drude's, unscreened. All electrons are taken to have one mean free path λ, which isn't calculated. Correlations that make electrons heavier are left out.", "These figures depend on the U, and this method can leave a real Mott insulator metallic.", "These are the figures of the magnetic order that is given, and can change much with that order.", "The remaining notes are on the crystal's structure and ground state.", "r²SCAN+U can choose the wrong magnetic order, or give one to a crystal that really has none."], "caution": "The crystal's structure or ground state is in some doubt; see the notes after the results.", "values": {"plasma_frequency_eV": 1.11, "rms_fermi_velocity_1e5_m_per_s": 1.18, "resistivity_times_mean_free_path_1e-16_ohm_m2": 50.2, "lowest_plasma_frequency_eV": 0.31, "highest_plasma_frequency_eV": 1.34, "resistivity_times_mean_free_path_along_best_axis_1e-16_ohm_m2": 34.6, "resistivity_times_mean_free_path_along_worst_axis_1e-16_ohm_m2": 514}, "structure": {"cell": {"a": 5.475, "c": 6.767}, "sites": [["Sr", "1a", 0, 0, 0], ["Sr", "2d", "1/3", "2/3", 0.3201], ["Cu", "2d", "1/3", "2/3", 0.8413], ["Ru", "1b", 0, 0, 0.5], ["O", "3e", 0.5, 0, 0], ["O", "6i", 0.1644, 0.8356, 0.6617]], "relaxed_in": "r²SCAN+U (U = 3 eV on Cu)", "starting_structure": "a calculated one from the Alexandria database"}, "ground_state": {"method": "r²SCAN+U", "program": "dft", "energy_above_hull_meV_per_atom": 63, "magnetic_order": "antiferromagnetic", "kind_of_order_is_decided_in_this_method": false}, "notes_on_the_results": {"notes": ["The plasma frequency is 1.34 eV in the ab plane and 0.31 along c, with a root mean square of 1.11. On their own k-mesh, these sums have 0.40 states per eV and atom at the Fermi level.", "The resistivity times λ is 34.6 × 10⁻¹⁶ Ω m² in the ab plane and 514 along c, with a harmonic mean of 50.2.", "The remaining notes are on the crystal's structure and ground state.", "The magnetic order is undecided, since the lowest states are too close to rank with confidence.", "The crystal comes out as a metal with its U, which suits insulators: a U favours moments, and an order of charges or orbitals that would open a gap can be missed.", "The ground state leaves out spin–orbit coupling, which is strong on Ru, and can change or remove the moments, and with them the order and any gap."]}, "run_times": {"this_property": ["r²SCAN+U single point with band energies, 5 runs (30 atoms, 243 k-points, spin-polarised): from 28 s (bands at 31 k-points) to 2.8 min (bands at 320 k-points) on 16 vCPUs (AMD EPYC), summing to 7.7 min.", "BoltzTraP2, band interpolation and Boltzmann transport, 3 runs (30 atoms, 16 bands): from 3 s (31 irreducible k-points) to 3 s (204 irreducible k-points) on 4 vCPUs (AMD EPYC), summing to 9 s.", "Together these used 2.1 vCPU-hours."]}}